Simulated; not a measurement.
{"title": "Infrared bands before and after a step. First ligand exchange, on amorphous SiO₂ with 4.1 OH per nm²: SiHCl₃ binds at O–H and loses Cl as HCl", "sort": "first ligand exchange", "process": "Steps of this sort occur in a precursor's half-cycle of atomic layer deposition. These molecules and this surface are one of many combinations that were calculated for comparison, and need not be a working process.", "equation": "O–H* + SiHCl₃ → O–SiHCl₂* + HCl", "notation": "A star marks what is bound to the surface.", "surface": "amorphous SiO₂ with 4.1 OH per nm²", "molecules": ["SiHCl₃, trichlorosilane (TCS)", "HCl, hydrogen chloride"], "series": [{"series": "on several surfaces: SiHCl₃ binds at X–H and loses Cl as HCl", "what_changes": "the surface", "here": "amorphous SiO₂ with 4.1 OH per nm²"}, {"series": "on amorphous SiO₂ with 4.1 OH per nm²: SiHL₃ binds at O–H and loses L as HL", "what_changes": "the ligand L", "here": "Cl"}, {"series": "on amorphous SiO₂ with 4.1 OH per nm²: a precursor of Si binds at O–H and loses Cl as HCl", "what_changes": "the rest of the precursor", "here": "SiHCl₃"}, {"series": "on amorphous SiO₂ with 4.1 OH per nm²: SiHCl₃ binds at O–H and loses L as HL", "what_changes": "which ligand L reacts", "here": "Cl"}, {"series": "on amorphous SiO₂ with 4.1 OH per nm²: SiHCl₃ loses one Cl after another, the first as it arrives from the gas", "what_changes": "the number of ligands already lost", "here": 0}], "method": {"structures": "The slab was cut from a glass that the learned potential PET-MAD-S 1.6 quenched from the melt, and that r²SCAN+rVV10 relaxed to zero stress. Its lower part is held, and the cut bonds there are capped with H or OH. That potential chose which silanols to condense, and annealed the top, and r²SCAN+rVV10 then chose among several forms. This is one patch of 1.5 nm² of one glass, whose sites differ from each other and from other patches'. It has strained small rings, and hollows about 5 Å deep. A learned potential (or in a few steps a rule) proposed the step's product, and r²SCAN+rVV10 in our DFT code relaxed it and the surface before the step. Lower forms may exist. The periodic cell is 12.05 by 12.04 Å at 91°, with about 10 Å of vacuum along z. For this record each method relaxed all but the 34 held atoms again, in that same cell, by our quasi-Newton optimiser on VASP's forces, to 0.015 eV/Å unless a doubt says otherwise.", "dft": "Plane-wave PAW DFT in VASP 6.6.1, with a cutoff of 520 eV, the Γ point alone, Gaussian smearing of 0.01 eV, a dipole correction, and no spin unless a note says so. A value is r²SCAN+rVV10's unless it names another method.", "vibrations": "Each method's force constants are from central differences of its forces, at ±0.03 Å, or ±0.015 Å for an H on C, N, O, F or another H. Only the atoms whose positions are listed move: the added and the reacting groups, some other groups whose bond to H the step stretches, shortens or turns, and some of the atoms that hold them. The others are held in place, and atoms that a translation of the slab relates share their constants.", "bands": "A band gathers nearby modes with one assignment, and gives their summed intensity and their mean wavenumber, weighted by the intensities of r²SCAN+rVV10's modes. Another method's modes, and those with every moving H replaced by D, are matched by overlap, and left out where that is poor. Modes under 300 cm⁻¹ aren't given, nor the slab's own, nor most that are dark because like groups move out of phase. A band's coupling is the kinetic energy that the held neighbours would have as free masses, as a share of its own. It's stated from 4%, where the band is less sure, and the band is left out from 8%, or from 30% for a ligand's own motion. Some that are given still lie among the slab's own phonons, and would mix with them.", "assignments": "Our code makes the assignments, by each bond's share of the potential energy and the bends' kinetic energies. Shares are rough for bends, and for bonds in a ring or a bridge, so a name with a share under half is unsure too. “On” lists a group's bonded neighbours, and a dash says nothing of a bond's order. Symmetric and antisymmetric compare a bridge's bonds to like atoms, and otherwise the like bonds of the atom that is named first. A skeletal bend changes the directions of the named atom's bonds to heavy atoms. Its share is scaled down above 1100 cm⁻¹, where such motion is mostly recoil. A group is called hydrogen-bonded if its H points towards a C, N, O or F within 2.2 Å, and weakly so within 2.6 Å. Those limits are 2.3 and 2.9 Å for a heavier chalcogen or halogen, and 1.8 and 2.05 Å for a hydride. A force constant is the Cartesian one between the bond's two atoms, along the bond, and not a valence one.", "intensities": "An intensity is the usual double-harmonic one, per mole of cells, for only the named directions of the field. The normal one is from the slope of the whole cell's dipole, so it includes the slab's screening, and is that for a field in the vacuum. That slope is found from the forces in fields of ±0.1 V/Å in PBEsol, and otherwise from the displacements. The in-plane one sums both directions, from PBEsol's Born charges by perturbation theory, with no dipole correction. These are rough on so few k-points, and what their sum misses zero by is taken off the slab's own heavy atoms. ", "anharmonicity": "“With anharmonicity” is an estimate for stretches of H, which takes each bond as a Morse oscillator whose exponent is from DFT's forces at ±0.06 Å, with one exponent for all of a carbon's H. It's rough for hydrogen-bonded groups."}, "known_errors": ["Against 27 measured bands of groups on oxides and nitrides, mostly as powders or films, r²SCAN+rVV10's wavenumbers (with anharmonicity for stretches of H, and otherwise harmonic) are a median 1.5% off, or 27 cm⁻¹, with 11 too high. 25 are within 6%, and the worst is 9% off. Of 24 differences of 20 cm⁻¹ or more between like bands, 19 have the right sign, and their median error is 60%. 2 more measured bands couldn't be matched with a calculated one. 1 hadn't finished, and couldn't turn the verdict. That missed our marks, which were a median of 2.5%, nine in ten within 6%, four signs in five, and differences to 50%.", "Intensities weren't checked on surfaces. In 21 measured bands of 8 small gases, r²SCAN+rVV10's are a median 18% off, and lie between 0.7 and 1.6 times the measured ones, which are themselves unsure by 10 to 20%.", "On 10 structures, letting one more shell of atoms move moved the bands above 1200 cm⁻¹ by a median of under 0.1% (at most 0.9%), and moved or split the lower ones by a median 0.7% (at most 7.4%). The former's intensities of over 10 km/mol changed by a median of under 1% (at most 87%).", "On 10 structures, a cutoff of 800 eV with finer grids (or on a metal a finer k-mesh and semicore shells) moved the bands above 1200 cm⁻¹ by a median 0.4% (at most 0.9%), and moved or split the lower ones by a median 0.2% (at most 2.1%). The former's intensities of over 10 km/mol changed by a median 3% (at most 25%).", "Wavenumbers are unscaled, and are for this one structure at rest, with its periodic images moving in phase. Overtones, Fermi resonances, line widths, temperature, other conformers and sites, and coupling to groups that are held are all left out."], "before_the_step": {"moving_atoms": "Si₂H₂O₂", "modes_given": "6 of 18", "bands": [{"assignment": "O–H stretch of OH on Si", "at": "O92 O100", "modes": 2, "harmonic_per_cm": {"r²SCAN+rVV10": 3842, "rev-vdW-DF2": 3716, "PBEsol": 3742}, "range_per_cm": [3831, 3861], "by_field_per_cm": {"normal": 3859, "in_plane": 3835}, "with_anharmonicity_per_cm": 3657, "harmonic_with_D_per_cm": 2798, "bond_Å": {"r²SCAN+rVV10": 0.959, "rev-vdW-DF2": 0.97, "PBEsol": 0.97}, "force_constant_eV_per_Å2": 50.8}, {"assignment": "Si–O stretch of OH on Si", "at": "O92", "mixed_with": "motion of the slab's own bonds (16%)", "modes": 1, "harmonic_per_cm": {"r²SCAN+rVV10": 964, "rev-vdW-DF2": 933, "PBEsol": 944}, "harmonic_with_D_per_cm": 944, "bond_Å": {"r²SCAN+rVV10": 1.62, "rev-vdW-DF2": 1.634, "PBEsol": 1.629}, "force_constant_eV_per_Å2": 28.6}, {"assignment": "Si–O stretch of OH on Si", "at": "O100", "share_percent": 76, "mixed_with": "motion of the slab's own bonds (19%)", "coupling_percent": 5, "modes": 1, "harmonic_per_cm": {"r²SCAN+rVV10": 924, "rev-vdW-DF2": 897, "PBEsol": 899}, "harmonic_with_D_per_cm": 907, "bond_Å": {"r²SCAN+rVV10": 1.633, "rev-vdW-DF2": 1.649, "PBEsol": 1.646}, "force_constant_eV_per_Å2": 25.9}, {"assignment": "bend of OH on Si", "at": "O100", "share_percent": 66, "mixed_with": "motion of the slab's own bonds (19%)", "coupling_percent": 5, "modes": 1, "harmonic_per_cm": {"r²SCAN+rVV10": 868, "rev-vdW-DF2": 852, "PBEsol": 852}, "normal_intensity_km_per_mol": {"r²SCAN+rVV10": 79, "rev-vdW-DF2": 87, "PBEsol": 76}, "in_plane_intensity_km_per_mol": {"PBEsol": 280}}, {"assignment": "bend of OH on Si", "at": "O92", "share_percent": 70, "mixed_with": "motion of the slab's own bonds (18%)", "coupling_percent": 5, "modes": 1, "harmonic_per_cm": {"r²SCAN+rVV10": 830, "rev-vdW-DF2": 817, "PBEsol": 812}, "normal_intensity_km_per_mol": {"r²SCAN+rVV10": 20, "rev-vdW-DF2": 20, "PBEsol": 21}}], "agreement": "rev-vdW-DF2's wavenumbers lie a mean 2.6% below r²SCAN+rVV10's, and it agrees on the order of 6 of 6 pairs of bands 20 to 200 cm⁻¹ apart. PBEsol's wavenumbers lie a mean 2.3% below r²SCAN+rVV10's, and it agrees on the order of 6 of 6 pairs of bands 20 to 200 cm⁻¹ apart.", "positions_Å": "Si71 10.31 0.70 13.22; Si79 11.20 6.60 13.58; O92 11.28 0.95 14.50; H93 11.18 0.40 15.27; O100 11.11 5.31 14.58; H101 11.84 4.69 14.65"}, "after_the_step": {"moving_atoms": "Si₃H₂O₂Cl₂", "modes_given": "9 of 27", "bands": [{"assignment": "O–H stretch of weakly hydrogen-bonded OH on Si", "at": "O100", "modes": 1, "harmonic_per_cm": {"r²SCAN+rVV10": 3700, "rev-vdW-DF2": 3541, "PBEsol": 3481}, "with_anharmonicity_per_cm": 3492, "harmonic_with_D_per_cm": 2696, "bond_Å": {"r²SCAN+rVV10": 0.966, "rev-vdW-DF2": 0.978, "PBEsol": 0.983}, "force_constant_eV_per_Å2": 46.9, "hydrogen_bond": "2.34 Å from H to Cl"}, {"assignment": "Si–H stretch of SiH on two Cl and O", "at": "Si102", "modes": 1, "harmonic_per_cm": {"r²SCAN+rVV10": 2324, "rev-vdW-DF2": 2254, "PBEsol": 2247}, "with_anharmonicity_per_cm": 2248, "harmonic_with_D_per_cm": 1673, "normal_intensity_km_per_mol": {"r²SCAN+rVV10": 12, "rev-vdW-DF2": 8.2, "PBEsol": 7.0}, "in_plane_intensity_km_per_mol": {"PBEsol": 35}, "bond_Å": {"r²SCAN+rVV10": 1.462, "rev-vdW-DF2": 1.473, "PBEsol": 1.478}, "force_constant_eV_per_Å2": 18.8}, {"assignment": "antisymmetric Si–O stretch of O on two Si", "at": "O92", "modes": 1, "harmonic_per_cm": {"r²SCAN+rVV10": 1146, "rev-vdW-DF2": 1103, "PBEsol": 1123}, "harmonic_with_D_per_cm": 1143, "bond_Å": {"r²SCAN+rVV10": 1.612, "rev-vdW-DF2": 1.626, "PBEsol": 1.622}, "force_constant_eV_per_Å2": 27.5}, {"assignment": "Si–O stretch of OH on Si", "at": "O100", "share_percent": 61, "mixed_with": "motion of the slab's own bonds (22%); bend of OH on Si (17%)", "coupling_percent": 4, "modes": 1, "harmonic_per_cm": {"r²SCAN+rVV10": 954, "rev-vdW-DF2": 938, "PBEsol": 941}, "harmonic_with_D_per_cm": 927, "bond_Å": {"r²SCAN+rVV10": 1.626, "rev-vdW-DF2": 1.641, "PBEsol": 1.638}, "force_constant_eV_per_Å2": 26.5}, {"assignment": "bend of OH on Si", "at": "O100", "share_percent": 48, "mixed_with": "Si–O stretch of OH on Si (31%); motion of the slab's own bonds (16%)", "modes": 1, "harmonic_per_cm": {"r²SCAN+rVV10": 899, "rev-vdW-DF2": 882, "PBEsol": 892}}, {"assignment": "bend of SiH on two Cl and O", "at": "Si102", "share_percent": 61, "mixed_with": "skeletal bend at SiH on two Cl and O (17%)", "modes": 1, "harmonic_per_cm": {"r²SCAN+rVV10": 848, "rev-vdW-DF2": 812, "PBEsol": 805}, "normal_intensity_km_per_mol": {"r²SCAN+rVV10": 1.9, "rev-vdW-DF2": 4.5, "PBEsol": 7.5}}, {"assignment": "bend of SiH on two Cl and O", "at": "Si102", "modes": 1, "harmonic_per_cm": {"r²SCAN+rVV10": 807, "rev-vdW-DF2": 771, "PBEsol": 762}}, {"assignment": "antisymmetric Si–Cl stretch of Cl on Si", "at": "Cl105 Cl106", "modes": 1, "harmonic_per_cm": {"r²SCAN+rVV10": 579, "rev-vdW-DF2": 557, "PBEsol": 570}, "harmonic_with_D_per_cm": 545, "bond_Å": {"r²SCAN+rVV10": 2.037, "rev-vdW-DF2": 2.053, "PBEsol": 2.041}, "force_constant_eV_per_Å2": 15.4}, {"assignment": "symmetric Si–Cl stretch of Cl on Si", "at": "Cl105 Cl106", "coupling_percent": 5, "modes": 1, "harmonic_per_cm": {"r²SCAN+rVV10": 504, "rev-vdW-DF2": 484, "PBEsol": 491}, "harmonic_with_D_per_cm": 496, "normal_intensity_km_per_mol": {"r²SCAN+rVV10": 0.1, "rev-vdW-DF2": 0.1, "PBEsol": 0.0}, "bond_Å": {"r²SCAN+rVV10": 2.05, "rev-vdW-DF2": 2.067, "PBEsol": 2.057}, "force_constant_eV_per_Å2": 14.4}], "strongest_left_out_for_their_coupling": ["symmetric Si–O stretch of O on two Si", "torsion of OH on Si", "skeletal bend at SiH on two Cl and O"], "agreement": "rev-vdW-DF2's wavenumbers lie a mean 3.5% below r²SCAN+rVV10's, and it agrees on the order of 8 of 8 pairs of bands 20 to 200 cm⁻¹ apart. PBEsol's wavenumbers lie a mean 3.1% below r²SCAN+rVV10's, and it agrees on the order of 8 of 8 pairs of bands 20 to 200 cm⁻¹ apart.", "positions_Å": "Si71 10.30 0.66 13.19; Si79 11.19 6.64 13.59; O92 11.26 0.74 14.49; O100 11.10 5.37 14.60; H101 11.84 4.76 14.71; Si102 12.03 1.65 15.57; H103 12.82 0.82 16.47; Cl105 13.30 2.93 14.57; Cl106 10.70 2.76 16.63"}, "difference_spectrum": {"about": "r²SCAN+rVV10's harmonic spectrum of the moving groups alone, after the step less before, for a field along the normal, with Gaussian lines 20 cm⁻¹ wide at half height. These are its largest peaks above 1030 cm⁻¹ that come from the bands given, each as the km/mol of one line of the same height. A band that only shifts makes a loss beside a gain, though one of the two can be too low or too weak to be listed. Gases aren't included. Nor are any groups that were held, whose intensities can change by as much or more, as an adsorbate screens or turns them.", "peaks": [{"per_cm": 3861, "mostly": "O–H stretch of OH on Si"}, {"per_cm": 3832, "mostly": "O–H stretch of OH on Si"}, {"per_cm": 3700, "mostly": "O–H stretch of weakly hydrogen-bonded OH on Si"}, {"per_cm": 2324, "gain": 12, "mostly": "Si–H stretch of SiH on two Cl and O"}, {"per_cm": 1146, "mostly": "antisymmetric Si–O stretch of O on two Si"}], "held_groups": "By PBEsol's forces in fields of ±0.1 V/Å, and with each bond as a local mode, the held bonds' stretches' summed normal intensity goes from 33 to 37 km/mol for 4 O–H."}, "run_times": ["r²SCAN+rVV10 relaxation in VASP, after a rough warm-up in PBEsol, 2 runs (101 to 104 atoms): 767 to 1,930 s each on 32 vCPUs (AMD EPYC).", "r²SCAN+rVV10 force constants and dipole derivatives by finite differences in VASP, after a rough warm-up in PBEsol, 7 runs (101 to 104 atoms): 1,044 to 4,906 s each on 32 vCPUs (AMD EPYC, Intel Xeon).", "rev-vdW-DF2 relaxation in VASP, after a rough warm-up in PBEsol, 2 runs (101 to 104 atoms): 1,423 to 1,492 s each on 16 vCPUs (AMD EPYC, Intel Xeon).", "rev-vdW-DF2 force constants and dipole derivatives by finite differences in VASP, after a rough warm-up in PBEsol, 6 runs (101 to 104 atoms): 645 to 4,791 s each on 16 vCPUs (AMD EPYC).", "PBEsol relaxation in VASP, after a rough warm-up in PBEsol, 2 runs (101 to 104 atoms): 990 to 1,188 s each on 16 vCPUs (AMD EPYC).", "PBEsol force constants and dipole derivatives by finite differences in VASP, after a rough warm-up in PBEsol, 6 runs (101 to 104 atoms): 481 to 3,093 s each on 16 vCPUs (AMD EPYC, Intel Xeon).", "PBEsol Born charges by perturbation theory in VASP, after a rough warm-up in PBEsol, 2 runs (101 to 104 atoms): 2,007 to 4,490 s each on 16 vCPUs (AMD EPYC).", "PBEsol forces in two fields along the normal in VASP, after a rough warm-up in PBEsol, 2 runs (101 to 104 atoms): 259 to 307 s each on 16 vCPUs (AMD EPYC, Intel Xeon)."]}